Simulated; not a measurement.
{"formula": "Sb", "space_group": "R-3m", "property": "relaxed structure and ground state", "method": {"name": "AM05", "program": "VASP 6.6.1", "in_general": "The crystal is relaxed with density functional theory in VASP, a plane-wave PAW code, using AM05, a GGA functional, with spin. DFT starts from a learned potential's guess (PET-MAD or PET-OMat) where that lies near the starting structure, and from the starting structure too where the guess goes far. A few collinear magnetic orders are tried wherever a moment survives, and the relaxation keeps the starting symmetry unless such an order lowers it. All this is at 0 K, for perfectly ordered crystals, without zero-point energy, spin–orbit coupling, a Hubbard U or long-range dispersion forces. VASP gives the energies, forces and stresses, and our own optimiser moves the atoms and the cell, with the stress corrected for the finite cutoff."}, "structure": {"cell": {"a": 4.326, "c": 11.132}, "sites": [["Sb", "6c", 0, 0, 0.2346]], "relaxed_in": "AM05", "starting_structure": "a measured one from the Crystallography Open Database", "before_relaxation": {"space_group": "R-3m", "cell": {"a": 4.308, "c": 11.274}, "sites": [["Sb", "6c", 0, 0, 0.2335]]}}, "values": {"volume_Å3_per_atom": 30.06, "density_g_per_cm3": 6.73, "formation_energy_eV_per_atom": 0.0, "band_gap_eV": 0.0, "magnetic_order": "none"}, "measured": ["Measured at 299 K: a = 4.308 Å and c = 11.274 Å (Schiferl and Barrett, Journal of Applied Crystallography, 1969; COD 9009655). The relaxed volume is 0.4% smaller. In the measured cell, the relaxed fractional coordinates put every atom within 0.02 Å of its measured place."], "notes_on_the_results": {"notes": ["Relaxed Sb: space group R-3m, 2 atoms in the primitive cell, 30.06 Å³ per atom, 6.73 g/cm³", "Neighbours: Sb has 6 Sb (3 at 2.92 and 3 at 3.33 Å) [octahedron, uneven bonds, angles 81 to 96°].", "The strongest bonds, judged by their lengths, form a three-dimensional network, which would be layers without the Sb–Sb bonds of 3.33 Å or more.", "Formation energy: 0.000 eV per atom, from rhombohedral Sb (space group R-3m).", "Magnetism: no moments survive from a start with parallel spins.", "Band gap (AM05): none, as the valence and conduction bands overlap, by at least 0.36 eV. The density of states at the Fermi level, averaged over about 0.1 eV, is 0.08 per eV per atom."]}, "run_times": {"this_calculation": ["VASP, AM05 single point (2 atoms, 108 k-points, spin-polarised, light settings): 27 s on 16 vCPUs (AMD EPYC).", "The learned potential PET-OMat, finite-difference Hessian to precondition DFT's relaxation, 2 runs (2 atoms): 8 to 10 s each on 4 vCPUs (Intel Xeon).", "VASP, AM05 relaxation, 2 runs (2 atoms): 48 s (162 k-points, 5 steps) and 48 s (7×7×7 k-mesh, 4 steps) on 16 vCPUs (AMD EPYC).", "VASP, AM05 single point with band energies (2 atoms, 7×7×7 k-mesh, bands at 989 k-points): 79 s on 16 vCPUs (AMD EPYC).", "Together these used 55 vCPU-minutes."]}}